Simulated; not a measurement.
{"formula": "CaLa5Te6", "space_group": "C2/m", "property": "surface energy and work function", "of": {"face": "(1 0 -1)", "termination": "CaLa5Te6, with CaLa5Te6 at 3.22 Å beneath it as cut"}, "method": {"name": "r²SCAN+rVV10 on a slab", "program": "dft", "known_error": "In our r²SCAN tests, work functions were 0.2 eV too low on average and up to 0.7 (37 faces of 16 crystals), and five elements' mean surface energies within 21% of measurement; compounds' are untested."}, "notes": ["The surface stress is rough: in our test on one face of a metal, it went from 0.8 to 1.9 N/m with the mesh and the thickness.", "The cut breaks 8.0 La–Te (3.22 to 3.28 Å) and 1.6 Ca–Te (3.16 Å) bonds per nm², for the two new faces together.", "The slab is bare and stoichiometric. A learned potential (PET-OMat) chose its cut and starting positions, from which r²SCAN+rVV10 relaxed it. A reconstruction may have been missed, and no other thickness was tried.", "The values leave out spin–orbit coupling."], "values": {"surface_energy_J_per_m2": 0.56, "work_function_eV": 2.86, "tensile_surface_stress_averaged_over_directions_N_per_m": 1.2, "outer_atoms_move_out_from_slab_middle_A": {"Te": {"least": 0.13, "greatest": 0.28}, "Ca": -0.15, "La": -0.24}}, "structure": {"cell": {"a": 7.899, "b": 13.649, "c": 7.884, "beta": 109.42}, "sites": [["Ca", "2a", 0, 0, 0], ["La", "2d", 0, 0.5, 0.5], ["La", "4g", 0, 0.3339, 0], ["La", "4h", 0, 0.1692, 0.5], ["Te", "4i", 0.2433, 0, 0.7531], ["Te", "8j", 0.2442, 0.1628, 0.2449]], "relaxed_in": "r²SCAN+rVV10", "starting_structure": "a calculated one from the Alexandria database", "slab": {"atoms": 48, "thickness_A": 12.9, "surface_cell": {"a": 9.12, "b": 13.65, "gamma": 90.0}}}, "ground_state": {"method": "r²SCAN+rVV10", "program": "dft", "energy_above_hull_meV_per_atom": 17, "magnetic_order": "none"}, "run_times": {"this_property": ["The learned potential PET-OMat, first guess at the structure, which DFT may not use (12 atoms): 8 s on 4 vCPUs (AMD EPYC).", "The learned potential PET-OMat, screening and relaxations of candidate slabs, 3 runs (at most 112 atoms): from 37 s (1 face) to 4.7 min (17 faces) on 16 vCPUs (AMD EPYC), summing to 6.2 min.", "r²SCAN+rVV10 relaxation in a fixed cell, 4 runs (cell with vacuum): from 39 s (24 atoms, 25 k-points, 6 steps) to 3.1 min (48 atoms, 12 k-points, 5 steps) on 16 vCPUs, summing to 7.4 min.", "r²SCAN+rVV10 single point, 8 runs: from 32 s (24 atoms, 49 k-points, cell with vacuum) to 5.9 min (48 atoms, 28 k-points, cell with vacuum) on 16 vCPUs, summing to 18 min.", "Together these used 8.6 vCPU-hours.", "These runs were for 4 cuts of its faces together."]}}